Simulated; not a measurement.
{"formula": "Ag3PO4", "space_group": "I-42m", "property": "large polarons", "method": {"name": "r²SCAN, by Fröhlich's model and Feynman's solution of it, from the band masses, the Born charges and the vibrations at Γ", "program": "dft", "known_error": "In our tests on six simple semiconductors and halides, the electrons' coupling lay within 20% of the value that follows from measurements in five (listed by Devreese, arXiv:cond-mat/0004497) and was half of it in CuCl (whose measured phonon we took from memory), and holes, edges of d or f bands and compounds of Pb, Bi or Po weren't tested."}, "notes": ["Masses are in electron masses, at the polar phonons' energy from each band edge, and α is the Fröhlich coupling. The model leaves out short-range forces, which can trap a carrier whatever its α.", "Here k is in the reciprocal vectors of the cell that is given.", "The remaining notes are on the crystal's structure and ground state.", "r²SCAN puts Cu's and Ag's filled d levels too high, so such a compound's gap is typically 0.8 to 1.5 eV too narrow, and can close."], "caution": "Some of these results are doubtful; see the notes after them.", "values": {"electron_frohlich_coupling": null, "electron_polaron_binding_meV": null, "electron_polaron_mass_m_e": null, "hole_frohlich_coupling": null, "hole_polaron_binding_meV": null, "hole_polaron_mass_m_e": null, "mean_longitudinal_polar_phonon_meV": null}, "structure": {"cell": {"a": 4.874, "c": 9.634}, "sites": [["Ag", "2a", 0, 0, 0], ["Ag", "4d", 0, 0.5, 0.25], ["P", "2b", 0, 0, 0.5], ["O", "8i", 0.1831, 0.1831, 0.4074]], "relaxed_in": "r²SCAN", "starting_structure": "a calculated one from the Open Quantum Materials Database"}, "ground_state": {"method": "r²SCAN", "program": "dft", "energy_above_hull_meV_per_atom": 35, "magnetic_order": "none"}, "notes_on_the_results": {"notes": ["A vibration at Γ is imaginary, at 34i cm⁻¹, so the crystal would distort. That vibration's kinetic energy is 87% Ag.", "ε∞ is 3.99. What follows is for the undistorted crystal, and leaves out any vibration that stays imaginary with the long wave's own field. By the others, 1/ε∞ − 1/ε₀, as a mean over directions, is 0.137. The longitudinal polar modes that screen most lie between 27 and 128 meV. One mean stands for them only roughly. Of all this, only ε∞ counts as a value.", "Electrons, at Γ: the conductivity mass is 0.39, and α uses ⟨√m⟩² = 0.39. Summed over the polar modes, α is 1.72, and with a mean phonon of 39 meV the length √(ħ/2mω) is 15.8 Å. The polaron is bound by 68.1 meV, and its mass is 0.54. None of these numbers for the electrons counts as a value, since the crystal would distort.", "Holes, at a point near k = (0.54, 0, 0): the conductivity mass is 1.5, and α uses ⟨√m⟩² = 1.6. Summed over the polar modes, α is 3.41, and with a mean phonon of 39 meV the length √(ħ/2mω) is 7.9 Å. The polaron is bound by 139 meV, and its mass is 3.5. By direction and band, the masses run from about 1.1 to 3.2 or more, so one mass stands for them only roughly. None of these numbers for the holes counts as a value, since the crystal would distort.", "With so narrow a calculated gap, ε∞ and a light band's mass can be far off, and the polarons' values with them.", "The remaining notes are on the crystal's structure and ground state.", "The crystal lies 35 meV per atom above another structure of this formula, one built by analogy with a form of Ag₃VO₄, in space group C2/c.", "Another structure of this formula, a measured one (COD 1007043) in space group P-43n, lies 23 meV per atom below the crystal."]}, "run_times": {"this_property": ["r²SCAN DFPT Γ-point phonons, permittivity and Born charges with their ground state (8 atoms, 200 k-points, further k-points of its own for the field's response): 42 s on 16 vCPUs (Intel Xeon).", "r²SCAN single point with band energies, 4 runs (8 atoms, 200 k-points): from 10 s (bands at 8 k-points) to 21 s (bands at 99 k-points) on 4 vCPUs (Intel Xeon), summing to 66 s.", "Together these used 16 vCPU-minutes."]}}